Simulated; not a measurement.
{"formula": "BiPt2O4", "space_group": "I4_1/a", "property": "optical response and colour of a metal", "method": {"name": "r²SCAN", "program": "dft", "known_error": "In our tests on 21 metals, its reflectance near 633 nm missed the measured one by 4 percentage points in the median, but by 19 to 28 in copper, TiN and AuAl₂, and in an earlier test by 38 in VN."}, "notes": ["The spectrum is that of independent particles, without local fields or spin–orbit coupling. The free electrons' damping isn't calculated, but taken as 0.1 eV. The transitions between bands are smeared by 0.1 eV, and their lifetimes, which would smooth peaks and dips, are left out.", "A reflectance is a flat surface's at normal incidence, and the colour is that of its mirror reflection in daylight. They and ε are means over polarisations. The film is free-standing and has that mean ε, and the sunlight is AM1.5G. The sphere is far smaller than the wavelength, and a value for a range is a mean over photon energy. The dip is the lowest clear local minimum from 390 to 750 nm, and its place is only rough.", "The lowest plasmon is taken as the first energy at which ε₁ rises through zero with an ε₂ under 2, or under 5 if that zero is sharp. The strongest peak of energy loss can lie far higher."], "caution": "The crystal's structure or ground state is in some doubt; see the notes after the results.", "values": {"unscreened_plasma_energy_of_free_electrons_eV": 2.55, "least_unscreened_plasma_energy_over_polarisations_eV": 0.65, "polarisation_of_plasmon_and_onset": "across c", "lowest_plasmon_eV": 1.62, "interband_onset_eV": null, "width_of_clear_window_above_plasmon_eV": 0.0, "reflectance_percent": {"450 nm": 21, "550 nm": 19, "633 nm": 21, "650 nm": 20}, "permittivity_at_633_nm": {"ε1": 4.4, "ε2": 3.9}, "dip_in_reflectance": {"wavelength_nm": 720, "reflectance_percent": 17}, "interband_ε2": {"0.5 eV": 52, "0.75 eV": 11, "1 eV": 2.6, "1.25 eV": 3.3, "1.5 eV": 2.8, "2 eV": 3.8, "3 eV": 2.8, "5 eV": 6.1}, "colour_CIELAB": {"L*": 51, "a*": 2, "b*": -4, "C*": 4}, "sunlight_absorbed_by_an_opaque_piece_percent": 63, "daylight_through_a_10_nm_film_percent": 70, "width_of_hyperbolic_range_eV": 0.9, "absorption_of_a_small_sphere_in_water_um2_per_um3": {"400 to 700 nm": 8.9, "700 to 1350 nm": 16}, "mean_interband_ε2_from_800_to_2500_nm": 9.9}, "structure": {"origin_choice": 2, "cell": {"a": 5.921, "c": 10.177}, "sites": [["Bi", "4a", 0, 0.25, 0.125], ["Pt", "8d", 0, 0, 0.5], ["O", "16f", 0.1585, 0.0493, 0.3264]], "relaxed_in": "r²SCAN", "starting_structure": "a calculated one, made by putting other elements into a structure from the Materials Project or the Crystallography Open Database and relaxing it with the learned potential PET-OMat"}, "ground_state": {"method": "r²SCAN", "program": "dft", "energy_above_hull_meV_per_atom": 0, "magnetic_order": "none"}, "notes_on_the_results": {"notes": ["The free electrons' plasma energy is 2.55 eV (3.1 across c and 0.6 along c). The plasmon is given for light polarised across c, where the crystal conducts best. With the transitions between bands, the lowest plasmon lies at 1.62 eV, where that polarisation's ε₁ rises through zero and ε₂, with the free electrons' part, is 2.1. With such a loss a zero counts only if its width is under a fifth of its energy, and this one's width is 0.29 eV, which depends on the assumed damping. By axis, the lowest plasmons are: 1.62 eV across c and none under 8 eV (a zero at 0.12 eV is too damped) along c.", "Up to 8 eV, the mean ε₂ of the transitions between bands has local peaks of 3.8 at 2.0 eV, 8.1 at 4.1 eV and 8.9 at 6.0 eV. For light polarised across c, the ε₂ of the transitions between bands is already over 1 at 0.3 eV, the lowest energy that is looked at, so no onset is given. It is over 1 at the plasmon, so no clear window, in which it would stay under 1, opens there.", "At 633 nm, depending on the polarisation, it reflects 18% across c and 26% along c, a contrast of 8 points.", "Between 0.5 and 5 eV, a small sphere of it in water absorbs with its most prominent peak at 1.41 eV, where its cross-section for each volume is 40 μm² per μm³ and ε is −3.3 + 2.6i for the polarisation that absorbs most. The sphere's plasmon needs ε₁ near −3.5 and a small ε₂.", "From 0.55 eV to 1.45 eV the crystal is hyperbolic: ε₁ is negative for one polarisation and positive for another, and in both larger in size than ε₂. The loss matters least at 0.96 eV, where ε is −19 + 4.2i across c and 9.1 + 2.0i along c. Its lower end is set by the negative ε₁, and just beyond it ε is −66 + 68i across c. Its upper end is set by the negative ε₁, and just beyond it ε is −2.4 + 2.5i across c.", "The remaining notes are on the crystal's structure and ground state.", "Learned potentials relaxed some other structures of this formula and put them higher, and DFT didn't calculate them, so one may still be lower."]}, "run_times": {"this_property": ["r²SCAN single point with independent-particle optics (14 atoms, 432 k-points, 153 bands, k·p interpolation between the k-points): 40 s on 16 vCPUs (AMD EPYC)."]}}